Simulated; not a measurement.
{"formula": "LaOs2", "space_group": "P6_3/mmc", "property": "relaxed structure and ground state", "method": {"name": "optB86b-vdW", "program": "VASP 6.6.1", "in_general": "The crystal is relaxed with density functional theory in VASP, a plane-wave PAW code, using optB86b-vdW, a nonlocal van der Waals functional, with spin. DFT starts from a learned potential's guess (PET-MAD or PET-OMat) where that lies near the starting structure, and from the starting structure too where the guess goes far. A few collinear magnetic orders are tried wherever a moment survives, and the relaxation keeps the starting symmetry unless such an order lowers it. All this is at 0 K, for perfectly ordered crystals, without zero-point energy, spin–orbit coupling or a Hubbard U. VASP gives the energies, forces and stresses, and our own optimiser moves the atoms and the cell, with the stress corrected for the finite cutoff."}, "structure": {"cell": {"a": 5.347, "c": 9.224}, "sites": [["La", "4f", "1/3", "2/3", 0.0648], ["Os", "2a", 0, 0, 0], ["Os", "6h", 0.8308, 0.6616, 0.25]], "relaxed_in": "optB86b-vdW", "starting_structure": "a calculated one from the Materials Project", "before_relaxation": {"space_group": "P6_3/mmc", "cell": {"a": 5.346, "c": 9.327}, "sites": [["La", "4f", "1/3", "2/3", 0.0651], ["Os", "2a", 0, 0, 0], ["Os", "6h", 0.8308, 0.6616, 0.25]]}}, "values": {"volume_Å3_per_atom": 19.04, "density_g_per_cm3": 15.1, "formation_energy_eV_per_atom": -0.072, "band_gap_eV": 0.0, "magnetic_order": "none"}, "notes_on_the_results": {"notes": ["Relaxed LaOs₂: space group P6_3/mmc, 12 atoms in the primitive cell, 19.04 Å³ per atom, 15.10 g/cm³", "Neighbours: La has 12 Os (3 at 3.14, 6 at 3.17 and 3 at 3.28 Å) and 4 La (3 at 3.31 and 1 at 3.42 Å). Os1 has 6 Os at 2.79 Å and 6 La at 3.14 Å [icosahedron]. Os2 has 6 Os (2 at 2.63, 2 at 2.71 and 2 at 2.79 Å) and 6 La (4 at 3.17 and 2 at 3.28 Å) [icosahedron].", "Formation energy: −0.072 eV per atom, from double hcp La (space group P6_3/mmc) and hcp Os (space group P6_3/mmc).", "Magnetism: no moments. No lower state came from starting with parallel or opposed spins.", "Band gap (optB86b-vdW): none, so it is a metal. The density of states at the Fermi level, averaged over about 0.1 eV, is 1.10 per eV per atom."]}, "run_times": {"this_calculation": ["VASP, optB86b-vdW single point, 10 runs (12 atoms): from 89 s (144 k-points, light settings) to 4.7 min (144 k-points, spin-polarised, light settings) on 16 vCPUs, summing to 26 min.", "The learned potential PET-OMat, finite-difference Hessian to precondition DFT's relaxation (12 atoms): 10 s on 4 vCPUs (AMD EPYC).", "VASP, optB86b-vdW relaxation (12 atoms, 144 k-points, 6 steps): 8.4 min on 16 vCPUs (AMD EPYC).", "VASP, optB86b-vdW single point with band energies (12 atoms, 320 k-points, bands at 64 k-points): 5.7 min on 16 vCPUs (AMD EPYC).", "Together these used 11 vCPU-hours."]}}